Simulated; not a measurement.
{"property": "core-level binding energies and their shifts (XPS)", "surface": "Si(100)-(2×1), with one OH and one H on each dimer, and every OH on the same side of the row", "species": "AlEt3 (triethylaluminium), adsorbed whole. Its Al is bonded to 1 O of the surface.", "structure_from": "r²SCAN+rVV10 in our DFT code relaxed it, after a search with a learned potential. It's the lowest structure found in which the adsorbate stays whole, and its reactions, which may lead lower, weren't searched for. In that functional it lies at -1.42 eV from the clean slab and the free adsorbate.", "series": ["Core levels after adsorption of compounds of Al on Si(100)-(2×1), with one OH and one H on each dimer, and every OH on the same side of the row, changing the ligands", "Core levels after adsorption of AlEt3 on the hydroxylated (100) faces of Si and Ge, changing the share of Ge", "Core levels after adsorption of AlEt3 on Si(100), changing how the surface is ended"], "slab": "The slab was cut from the bulk crystal, with 7 atomic layers and an H-capped back. The lowest 2 layers and their H are held. The best arrangements from annealing with the learned potential PET-MAD-S were at most 0.01 eV lower in DFT. Here its cell has 56 Si, 39 H, 4 O, Al and 6 C in all, on 1.18 nm², which makes 0.85 of the added species per nm². The clean face is metastable, as a rearranged form of a slab of 84 atoms lies about 0.8 eV lower in r²SCAN+rVV10.", "definition": "A binding energy is the energy that takes one electron out of that atom's core shell, with the other electrons relaxed and the nuclei held, as in the main line of an X-ray photoelectron spectrum (XPS). It counts from the clean face's vacuum level, with the substrate's own lines held where they are on the clean face, as spectra are aligned in practice. A measured spectrum counts from the sample's Fermi level, and so lies several eV lower, so it's the distances between the lines here, the substrate's included, that compare with one. A shift is this line less the other, so that a positive one is a higher binding energy. Its initial-state part is the change in the depth of the shell's Kohn–Sham level without a hole, and its final-state part is the rest, which is negative where the hole is better screened. Satellites, multiplets and vibrations are left out.", "method": "Plane-wave PAW DFT in VASP 6.6.1, in r²SCAN, HSE06 and PBEsol, all on that one structure, with a cutoff of 450 eV, real-space projectors, Gaussian smearing of 0.05 eV, a shifted 2×2 mesh, and the Coulomb kernel cut off across the vacuum. The PAW files are Si_GW, H, O, Al_GW and C. Each energy is the difference of two self-consistent total energies, with and without the hole (ΔSCF). The hole is spherical and has no spin, and the rest of the core is frozen. The runs have no spin. The electron leaves the slab. Our own classical correction turns the thin slab, with a hole in every cell, into a thick solid with one hole. It treats the hole as a charge in a layered dielectric (after Komsa and Pasquarello, Phys. Rev. Lett. 110, 095505, 2013), whose permittivity is the slab's own answer to a field in r²SCAN. With a hole the bands' fillings are held, with few or no empty bands, so VASP's warnings of too few bands and of their order are expected. The energy is minimised until a step gains under 3 meV, or for at most 16 steps (twice, if those still gain over 30), in PBEsol from the ground state's orbitals, and then in each other functional from the last one's. That aims at the state which grows out of the ground state, though where the hole pulls an empty level down, electrons can drift into it. HSE06 took one point of that mesh, plus r²SCAN's change from there to the whole mesh. Charges are Bader's, from critic2, and count the hole's own. They're only a rough guide to a shift, since a hole makes its atom's basin swell, and the border between two atoms of one element moves easily. So a species' gain of Bader electrons overstates what the hole draws from the slab, most of all where its atom is bonded to the surface. A bond here is a distance within about 0.4 Å of the sum of two covalent radii.", "scale": "The calculation gives only differences, so each functional is made to match one measured line of each element, which no shift depends on: Al 2p3/2 at 72.7 eV from the Fermi level in aluminium (as given by Preobrajenski et al., 2021), with HSE06 made to match r²SCAN on AlCl3 gas instead; C 1s at 290.84 eV in CH4 gas (as given by Wang and Chong, 2025); O 1s at 539.9 eV in H2O gas (as given by Ozaki et al., 2016); Si 2p3/2 at 107.1 eV in SiH4 gas (our estimate from the 107.3 eV that Ozaki et al., 2016 give for Si 2p, which we take for the doublet's centre). ", "known_errors": "Our lab check was on bare and ended faces of Si, Ge, diamond and SiC, small organic molecules on Si and Ge, and bare III–V faces. r²SCAN missed 31 measured shifts between two lines of one element in one sample by 0.12 eV on average, or 25% of their mean size (HSE06 by 0.12 eV and PBEsol by 0.14 eV), and by 0.6 at most, and had the right sign in 24 of the 25 of 0.2 eV or more. It missed 6 distances between lines of unlike elements by 0.17 eV on average, or 0.06% (HSE06 by 0.16 eV and PBEsol by 0.24 eV), and by 0.3 at most. In a change of those from one species or surface to another it missed by 0.23 eV, or 25% of the changes' mean size. That met our own marks. It had no case like this one, with such a species on this sort of substrate, so these values' errors may be larger. The scale of Al is set in a metallic crystal, and carries over to other materials less well. On such scales r²SCAN's binding energies of gases were off from measurements by -0.1 to +0.1 eV for Sn, -1.2 to -0.3 eV for Ti, -1.1 to -0.3 eV for Cr, +0.3 to +0.4 eV for Fe and +0.2 to +0.9 eV for Co (at most 0.3%), and no other element was tested. A distance between such a line and another element's has that error too, and shifts between like compounds should be surer. On the molecules by which we chose the PAW files, r²SCAN's shifts differed on average from those of all-electron PySCF, whose whole core relaxes, by 0.15 eV for Al (6%; 6 molecules; 0.09 eV in the final-state part alone), 0.05 eV for C (1%; 10 molecules; 0.03 eV in the final-state part alone), 0.03 eV for O (2%; 8 molecules; 0.05 eV in the final-state part alone) and 0.18 eV for Si (7%; 6 molecules; 0.11 eV in the final-state part alone). In tests on a few insulators and semiconductors, a line moved by 0.03 eV on average and 0.16 at most with the holes twice as far apart, at the same coverage (21 holes, in PBEsol); by 0.03 eV on average and 0.10 at most with a thicker slab (9 holes, in PBEsol); by 0.01 eV on average and 0.08 at most with a finer k-mesh (15 holes, in PBEsol); by 0.03 eV on average and 0.13 at most with a cutoff of 600 eV and exact projectors (9 holes, in r²SCAN). No shift of a surface species from a free molecule was checked against measurements, and such a one also has the error of the face's vacuum level. The lines are for this coverage, and include the field of the species in the other cells. In three PBEsol tests outside metals, a quarter of the coverage moved a line by 0.14 to 0.37 eV, or 14 to 27% of the species' change to the vacuum level. A line also depends on its structure: bonds 0.02 Å shorter moved one molecule's Hf 4f by 0.22 eV.", "substrate": {"about": "Its own lines are of a hole on one atom near the clean slab's middle, which is only 6 Å under its outermost atoms, moved by their initial-state shifts to the mean of that element's atoms there.", "binding_energy_eV": {"Si 2p3/2": {"r²SCAN": 103.57, "HSE06": 103.68, "PBEsol": 103.71}}, "standard_deviation_of_those_atoms'_levels_in_r²SCAN_eV": {"Si": 0.15}, "electronic_permittivity_in_the_slab's_middle_in_r²SCAN": 11.3, "change_of_the_vacuum_level_from_the_clean_face's_in_r²SCAN_eV": 0.61}, "lines": [{"line": "Al 2p3/2", "atom": "Al1", "which_is": "Al in AlEt3, bonded to 3 C, and to O of the surface", "atoms_like_it_with_itself": 1, "bond_lengths_ang": {"C": [1.98, 1.99, 2.0], "surface O": [1.95]}, "height_over_the_clean_face's_outermost_heavy_atom_ang": 1.5, "binding_energy_eV": {"r²SCAN": 76.51, "HSE06": 76.45, "PBEsol": 76.43}, "shifts": [{"from": "free AlEt3's Al bonded to 3 C", "eV": {"r²SCAN": -2.4, "HSE06": -2.43, "PBEsol": -2.45}, "initial-state_part_in_r²SCAN_eV": -1.01, "final-state_part_in_r²SCAN_eV": -1.39}], "in_r²SCAN": {"bader_charge_without_and_with_the_hole_e": [2.3, 2.37], "species'_gain_of_bader_electrons_with_the_hole": 0.14, "correction_for_the_hole's_images_already_included_eV": 3.14}}, {"line": "C 1s", "atom": "C2", "which_is": "C in AlEt3, bonded to 2 H, C and Al", "atoms_like_it_with_itself": 3, "bond_lengths_ang": {"H": [1.1, 1.1], "C": [1.54], "Al": [1.99]}, "height_over_the_clean_face's_outermost_heavy_atom_ang": 1.0, "binding_energy_eV": {"r²SCAN": 287.1, "HSE06": 287.15, "PBEsol": 287.2}, "shifts": [{"from": "free AlEt3's C bonded to 2 H, C and Al", "eV": {"r²SCAN": -2.26, "HSE06": -2.25, "PBEsol": -2.27}, "initial-state_part_in_r²SCAN_eV": -0.8, "final-state_part_in_r²SCAN_eV": -1.46}], "in_r²SCAN": {"bader_charge_without_and_with_the_hole_e": [-0.65, -1.32], "species'_gain_of_bader_electrons_with_the_hole": 0.08, "range_of_the_like_atoms'_initial-state_shifts_from_this_one_eV": [-0.09, 0.27], "correction_for_the_hole's_images_already_included_eV": 3.04}}, {"line": "C 1s", "atom": "C3", "which_is": "C in AlEt3, bonded to 3 H and C", "atoms_like_it_with_itself": 3, "bond_lengths_ang": {"H": [1.09, 1.09, 1.09], "C": [1.54]}, "height_over_the_clean_face's_outermost_heavy_atom_ang": 2.4, "binding_energy_eV": {"r²SCAN": 288.58, "HSE06": 288.59, "PBEsol": 288.58}, "shifts": [{"from": "free AlEt3's C bonded to 3 H and C", "eV": {"r²SCAN": -1.77, "HSE06": -1.76, "PBEsol": -1.79}, "initial-state_part_in_r²SCAN_eV": -0.51, "final-state_part_in_r²SCAN_eV": -1.26}], "in_r²SCAN": {"bader_charge_without_and_with_the_hole_e": [-0.01, -1.09], "species'_gain_of_bader_electrons_with_the_hole": 0.07, "range_of_the_like_atoms'_initial-state_shifts_from_this_one_eV": [-0.07, 0.02], "correction_for_the_hole's_images_already_included_eV": 3.27}}, {"line": "O 1s", "atom": "O4", "which_is": "surface O bonded to H and Si, and to Al of the species", "atoms_like_it_with_itself": 1, "bond_lengths_ang": {"H": [0.98], "Si": [1.72], "species Al": [1.95]}, "hydrogen_bonds": ["donated to O, 2.03 Å from the H"], "height_over_the_clean_face's_outermost_heavy_atom_ang": 0.0, "binding_energy_eV": {"r²SCAN": 537.37, "HSE06": 537.32, "PBEsol": 537.27}, "in_r²SCAN": {"bader_charge_without_and_with_the_hole_e": [-1.56, -0.96], "correction_for_the_hole's_images_already_included_eV": 2.79}}], "agreement_of_the_functionals": {"shifts_whose_sign_they_agree_on": 3, "shifts_whose_sign_they_disagree_on": 0, "their_mean_span": "0.04 eV, or 2% of the shifts' mean size"}, "clean_face's_top_atoms'_binding_energies_in_r²SCAN_eV": ["O bonded to H and Si, 0.0 Å deep: 536.60"], "structure": {"about": "In Å, with z along the outward normal. The atoms with lines are numbered, and the rest of the species and the slab's nearest atoms follow.", "cell_ang": [[10.872, 0.0, 0.0], [0.0, 10.872, 0.0], [0.0, 0.0, 25.0]], "atoms": ["Al1 0.00 0.00 0.00", "C2 -1.89 0.32 -0.52", "C3 1.88 -2.05 0.93", "O4 1.08 0.57 -1.52", "C -2.84 -0.13 0.61", "H -2.59 0.36 1.56", "H -3.89 0.10 0.40", "H -2.79 -1.21 0.79", "H -2.02 1.40 -0.67", "H -2.20 -0.14 -1.47", "C 0.57 -1.91 0.15", "H 1.75 -1.75 1.97", "H 2.27 -3.07 0.94", "H 2.67 -1.41 0.52", "H 0.71 -2.35 -0.86", "H -0.18 -2.56 0.62", "C 0.37 2.75 0.99", "C 0.72 1.29 1.32", "H 0.70 3.05 -0.01", "H -0.72 2.90 1.01", "H 0.80 3.47 1.69", "H 0.37 1.05 2.33", "H 1.82 1.18 1.38", "H 1.69 1.31 -1.33", "Si 1.34 -0.12 -3.08", "H -1.61 -2.32 -0.81", "H -2.06 3.30 -1.60", "H -4.87 0.47 -1.60", "H 3.39 -2.20 -1.62", "O -2.15 -2.77 -1.48", "H 0.64 -5.00 -1.61", "O 3.19 2.67 -1.54", "H 3.67 3.08 -0.82", "Si -1.48 -2.95 -2.98", "Si 0.28 -4.60 -3.01", "Si 3.01 -1.86 -3.02", "Si 2.22 1.62 -4.37", "Si -2.45 3.61 -3.01", "Si -0.55 -1.08 -4.13", "Si -5.17 0.85 -3.01", "Si -3.37 1.79 -4.19"]}, "run_times": ["the ground state of a slab in VASP, in PBEsol and then r²SCAN, with its answer to a field (106 atoms): 737 s on 16 vCPUs (AMD EPYC).", "the ground state of a slab in VASP, in PBEsol and then r²SCAN and then HSE06 (106 atoms): 568 s on 16 vCPUs (AMD EPYC).", "a core hole of a slab in VASP, in PBEsol and then r²SCAN, 4 runs (106 atoms): 240 to 331 s each on 16 vCPUs (AMD EPYC).", "a core hole of a slab in VASP, in PBEsol and then r²SCAN and then HSE06, 4 runs (106 atoms): 409 to 593 s each on 16 vCPUs (AMD EPYC)."]}